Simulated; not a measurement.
{"formula": "Li4TaNb3O12", "space_group": "R3", "property": "point defect", "of": {"defect": "interstitial H"}, "method": {"name": "HSE06 supercell at one k-point, with the atoms relaxed from where r²SCAN left them after a search in PBEsol, and corrected for its size, with r²SCAN's changes of energy in a larger supercell of 220 atoms", "program": "VASP 6.6.1, with our DFT code for the band gap and the permittivities, and pydefect 0.10.1 for the correction", "known_error": "This sort of defect wasn't checked systematically, but donors' levels deeper than 0.1 eV were 0.3 eV from measured ones on average, and anion vacancies' 0.5 eV; those tests had no larger supercell and no relaxation in the hybrid."}, "notes": ["Charges from +1 to −1 were calculated, in a supercell of 80 atoms whose images lie 10.3 Å apart. There, at one mean-value k-point, away from Γ, VASP relaxed 34 defect structures with PBEsol, and then, with r²SCAN, the best at each charge that the defect held. A relaxation stops, often at its first step in the second functional, once it is predicted to gain under 4 meV more in the first or 8 meV in the second, and that gain is counted. One that runs out of steps may have up to 50 meV left. The size correction (after Kumagai and Oba) uses a static permittivity of 26 to 41 by axis.", "Only its likeliest places were calculated, so a lower one may have been missed. Only the nearest neighbours are listed, so longer bonds may be left out.", "The remaining notes are on the crystal's structure and ground state.", "In a wide-gap oxide of Ti, V, Nb, Ta, Mo or W, the gap in r²SCAN is typically 0 to 15% below the measured edge of absorption, by our tests."], "caution": "Some of these results are doubtful; see the notes after them.", "structure": {"cell": {"a": 5.137, "c": 27.725}, "sites": [["Li", "3a", 0, 0, 0], ["Li", "3a", 0, 0, 0.248], ["Li", "3a", 0, 0, 0.4984], ["Li", "3a", 0, 0, 0.7486], ["Ta", "3a", 0, 0, 0.3573], ["Nb", "3a", 0, 0, 0.1076], ["Nb", "3a", 0, 0, 0.6077], ["Nb", "3a", 0, 0, 0.8577], ["O", "9b", 0.0099, 0.3783, 0.4732], ["O", "9b", 0.0105, 0.6318, 0.723], ["O", "9b", 0.0101, 0.6316, 0.2232], ["O", "9b", 0.0108, 0.3799, 0.9732]], "relaxed_in": "r²SCAN", "starting_structure": "an ordered model of a disordered alloy, made by putting other elements into a structure from the Materials Project or the Crystallography Open Database and relaxing it with the learned potential PET-OMat"}, "values": {"host_band_gap_eV": 5.1, "stable_charges": [1, 0, -1], "transition_levels": [{"charges": "+1/0", "above_valence_band_eV": 4.27, "below_conduction_band_eV": 0.83}, {"charges": "0/-1", "above_valence_band_eV": 4.75, "below_conduction_band_eV": 0.35}], "capture_of_a_carrier": {"charge_before": 0, "captures": "hole", "zero_phonon_line_eV": 4.27, "relaxation_energy_eV": 0.5, "mean_phonon_energy_meV": 65, "huang_rhys_factor": 7.7, "classical_barrier_to_nonradiative_capture_eV": 7.18, "emission_peak_if_radiative_eV": 3.78, "emission_width_at_300_K_eV": 0.46}}, "ground_state": {"method": "r²SCAN", "program": "our DFT code", "energy_above_hull_meV_per_atom": 1, "magnetic_order": "none"}, "notes_on_the_results": {"notes": ["VASP then relaxed the perfect cell and four of the defect's structures in HSE06, on the same lattice. The perfect cell's atoms moved by up to 0.02 Å, which gained 0.14 eV, and the defect's structures were given the same moves beforehand. The valence-band top is the perfect cell's highest level, moved by r²SCAN's step from its k-point to the true top. The gap of 5.10 eV is HSE06's by our DFT code on r²SCAN's structure, plus the 0.07 eV by which relaxing widened it at the cell's k-point. These values leave out spin–orbit coupling, which narrows the ground state's gap by 0.05 eV.", "With r²SCAN, VASP also relaxed the states that are stable or nearly so in a larger supercell, of 220 atoms whose images lie 13.6 Å apart, and corrected them likewise. That changed their energies by +0.01 eV at +1, −0.15 eV at 0 and −0.01 eV at −1. HSE06 wasn't run in that cell, and its energies at those charges are given the same changes. A still larger cell might move a level by up to as much again, either way.", "As the Fermi level rises through the gap, the defect's charge goes from +1 to 0, then −1. (+1/0) lies 4.27 eV above the valence-band top and 0.83 eV below the conduction-band bottom. (0/−1) lies 4.75 eV above the valence-band top and 0.35 eV below the conduction-band bottom.", "Counting from the valence-band top, the study from r²SCAN's energies, in HSE06's gap of 5.03 eV on r²SCAN's structure, has (+1/0) at 4.29 eV; (0/−1) unsettled at 4.57 eV. That study's energy at a charge of 0 isn't plain r²SCAN's, whose self-interaction tends to spread a carrier. The trapped electron's energy is taken from its orbital, as calculated in the same structure without that carrier. Not all of that study's levels are settled.", "At a charge of +1, it has 1 O at 0.99 Å. At a charge of 0, with one unpaired electron and 35% of the atoms' spin on one Nb, it has 1 O at 0.99 Å. At a charge of −1, it has 1 Nb at 1.67 Å and 1 Li at 1.98 Å.", "The defect's own relaxation in HSE06 gained 0.02 eV at +1, 0.05 eV at 0 and 0.01 eV at −1. With self-interaction taken out, the study in r²SCAN traps an electron 0.74 eV from the conduction-band bottom, at a charge of 0. Methods can differ by half an eV or more on such a carrier, even on one structure.", "From H₂ gas at 1000 K and 1 bar, whatever else that would form, H⁺ costs −2.73 eV with the Fermi level at the valence-band top.", "At a charge of 0 the defect can capture a hole from the valence-band top, which frees 4.27 eV. The atoms then move, by 1.8 amu^½ Å in mass-weighted distance, and give 0.50 eV to phonons, so the emission peaks at 3.78 eV. Of that relaxation, 0.20 eV is the correction for the cell's size, mostly for the ions' polarisation beyond it. The motion and its forces are only those within the cell. By the forces that set off that motion, the phonons' mean energy is 65 meV, and so the Huang–Rhys factor is 7.7. That makes the band 0.42 eV wide at half its height in the cold, and 0.46 eV at 300 K. The two states' parabolas cross 7.2 eV up, which is the classical barrier to capture without light. Any error in HSE06's gap passes into these energies. Stiff modes rule the phonons' mean energy, so the Huang–Rhys factor is a lower bound. In our one test, HSE06 put the emission of C in GaN 0.6 eV too low.", "In the study in r²SCAN, the last electron at a charge of −1 is bound hardly more deeply, if at all, than one that traps itself in the perfect crystal, which gains 0.44 eV with its self-interaction avoided. So it may belong or pass to the host, and that charge may not be stable. In such a compound of Nb and Ta, HSE06's gap may be too wide as well as too narrow, and the levels' depths err with it."]}, "run_times": {"this_property": ["Our DFT code, r²SCAN single point (20 atoms, 49 k-points): 5 s on 4 vCPUs (AMD EPYC 9R45).", "Our DFT code, HSE06 single point with band energies (20 atoms, 32 k-points, bands at 6 k-points): 65 s on 16 vCPUs (AMD EPYC).", "Our DFT code, r²SCAN single point with band energies (20 atoms, 108 k-points, bands at 4 k-points): 17 s on 4 vCPUs (AMD EPYC).", "Our DFT code, r²SCAN DFPT Γ-point phonons, permittivity and Born charges with their ground state (20 atoms, 49 k-points, further k-points of its own for the field's response): 37 s on 16 vCPUs (AMD EPYC).", "pydefect, finite-size charge corrections, 48 runs: 2 to 4 s each on 4 vCPUs, summing to 1.8 min.", "Its runs, timed or not, include those on the perfect crystal, and the semilocal search for the defect's structures."]}}